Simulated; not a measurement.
{"formula": "Ca2PdO4", "space_group": "Pbam", "property": "point defect", "of": {"defect": "Nd on Ca's site"}, "method": {"name": "HSE06 supercell at one k-point, with the atoms held where r²SCAN left them after a search in PBEsol, and corrected for its size, with the 4f electrons of Nd held in the core, as many as Nd³⁺ has", "program": "VASP 6.6.1, with our DFT code for the band gap and the permittivities, and pydefect 0.10.1 for the correction", "known_error": "This sort of defect wasn't checked systematically, but donors' levels deeper than 0.1 eV were 0.3 eV from measured ones on average, and anion vacancies' 0.5 eV; any level at which the 4f shell of Nd gains or loses an electron is missing, and so is any charge that needs one."}, "notes": ["Charges from +1 to −1 were calculated, in a supercell of 84 atoms whose images lie 11.0 Å apart. There, at one mean-value k-point, away from Γ, VASP relaxed eleven defect structures with PBEsol, and then, with r²SCAN, the best at each charge that the defect held. A relaxation stops, often at its first step in the second functional, once it is predicted to gain under 4 meV more in the first or 8 meV in the second, and that gain is counted. One that runs out of steps may have up to 50 meV left. The size correction (after Kumagai and Oba) uses a static permittivity of 11.3 to 13.7 by axis.", "Only the nearest neighbours are listed, so longer bonds may be left out.", "In such a compound of Pd, HSE06's gap may be too wide as well as too narrow, and the levels' depths err with it."], "caution": "The crystal's structure or ground state is in some doubt; see the notes after the results.", "structure": {"cell": {"a": 5.756, "b": 9.422, "c": 3.204}, "sites": [["Ca", "4g", 0.0825, 0.3151, 0], ["Pd", "2b", 0, 0, 0.5], ["O", "4g", 0.213, 0.0488, 0], ["O", "4h", 0.1334, 0.8029, 0.5]], "relaxed_in": "r²SCAN", "starting_structure": "a calculated one from the Open Quantum Materials Database"}, "values": {"host_band_gap_eV": 2.44, "stable_charges": [1, 0], "further_charges_may_be_stable": true, "transition_levels": [{"charges": "+1/0", "above_valence_band_eV": 1.68, "below_conduction_band_eV": 0.76}]}, "ground_state": {"method": "r²SCAN", "program": "our DFT code", "energy_above_hull_meV_per_atom": 0, "magnetic_order": "none"}, "notes_on_the_results": {"notes": ["VASP then ran HSE06 on three of the defect's structures and on the perfect cell, with the atoms held. Those are the states that were stable in r²SCAN or might become so, and the hybrid hasn't tested any other charge. The valence-band top is the perfect cell's highest level, moved by r²SCAN's step from its k-point to the true top, and the gap of 2.4 eV is HSE06's by our DFT code.", "As the Fermi level rises through the gap, the defect's charge goes from +1 to 0. (+1/0) lies 1.68 eV above the valence-band top and 0.76 eV below the conduction-band bottom. No negative state was found to be stable in the gap (but no starting structure put a second electron into the first one's distortion).", "Counting from the valence-band top, the study from r²SCAN's energies, in the same gap, has (+1/0) at 1.70 eV. That study's energy at a charge of 0 isn't plain r²SCAN's, whose self-interaction tends to spread a carrier. The trapped electron's energy is taken from its orbital, as calculated in the same structure without that carrier.", "At a charge of +1, it has 7 O at 2.32 to 2.66 Å, where Ca had 7 O at 2.29 to 2.62 Å. At a charge of 0, with one unpaired electron and 59% of the atoms' spin on one Pd, it has 7 O at 2.31 to 2.68 Å, where Ca had 7 O at 2.29 to 2.62 Å.", "With self-interaction taken out, the study in r²SCAN traps an electron 0.74 eV from the conduction-band bottom, at a charge of 0. Methods can differ by half an eV or more on such a carrier, even on one structure.", "The 4f electrons of Nd are held in the core, so any band edge, level or trapping that they would bring is left out. At a charge of −1, r²SCAN's own state would be stable. It is left out, since this method can't put a further electron's energy on the same footing as the trapped first one's, so the defect may well turn negative.", "The remaining notes are on the crystal's structure and ground state.", "In our tests on compounds of Rh, Ir, Pd, Pt or Au with oxygen or a halogen, so narrow a gap in r²SCAN was typically 45 to 65% narrower than HSE06's, which may itself be too wide."]}, "run_times": {"this_property": ["Our DFT code, r²SCAN single point (14 atoms, 60 k-points): 8 s on 4 vCPUs (AMD EPYC).", "Our DFT code, HSE06 single point with band energies (14 atoms, 135 k-points, bands at 3 k-points): 88 s on 16 vCPUs (AMD EPYC).", "Our DFT code, r²SCAN single point with band energies (14 atoms, 135 k-points, bands at 4 k-points): 10 s on 4 vCPUs (AMD EPYC).", "Our DFT code, r²SCAN DFPT Γ-point phonons, permittivity and Born charges with their ground state (14 atoms, 120 k-points, further k-points of its own for the field's response): 54 s on 16 vCPUs (AMD EPYC).", "pydefect, finite-size charge corrections, 18 runs: 2 s each on 4 vCPUs, summing to 36 s.", "Its runs, timed or not, include those on the perfect crystal, and the semilocal search for the defect's structures."]}}